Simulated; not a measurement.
{"formula": "Sc3MgO", "space_group": "Pm-3m", "property": "Raman spectrum", "method": {"name": "harmonic modes at Γ, from force constants by perturbation theory in r²SCAN", "program": "The DFT code, with our own scripts for the modes and their symmetries", "known_error": "In our tests on 8 metals, half of 23 measured Raman lines were met within 2.1%, but three were 13 to 15% off."}, "notes": ["The k-points can move a metal's low modes far: in our tests a denser mesh raised one by half in one metal, and made a large imaginary one real in another."], "structure": {"cell": {"a": 4.479}, "sites": [["Sc", "3c", 0, 0.5, 0.5], ["Mg", "1a", 0, 0, 0], ["O", "1b", 0.5, 0.5, 0.5]], "relaxed_in": "r²SCAN", "starting_structure": "a calculated one, made by putting other elements into a structure from the Materials Project or the Crystallography Open Database and relaxing it with the learned potential PET-OMat"}, "values": {"lines_allowed_by_symmetry": 0, "strongest_line_cm-1": null, "strongest_line_percent_of_area": null, "strongest_line_efficiency_1e-9_per_cm_per_sr": 0, "total_efficiency_1e-9_per_cm_per_sr": 0, "lines": [], "optical_modes_by_where_symmetry_allows_them": {"infrared": "3T1u", "neither Raman nor infrared": "T2u"}}, "ground_state": {"method": "r²SCAN", "program": "dft", "energy_above_hull_meV_per_atom": 0, "magnetic_order": "none"}, "notes_on_the_results": {"notes": ["There is no first-order Raman line. Weaker scattering by pairs of phonons isn't calculated.", "A separate calculation of its harmonic spectrum, by frozen waves, found no imaginary mode at its own wavevectors."]}, "run_times": {"this_property": ["r²SCAN DFPT Γ-point phonons with their ground state (5 atoms, 11×11×11 k-mesh): 55 s on 16 vCPUs (AMD EPYC)."]}}